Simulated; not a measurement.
{"property": "adsorption energy", "adsorbate": "C6H6", "adsorbate_name": "benzene", "adsorbate_formula": "C6H6", "surface": "bare NiAl(110)", "series": ["Adsorption of substituted benzenes on bare NiAl(110), changing the substituent", "Adsorption of aromatic rings on bare NiAl(110), changing the ring", "Adsorption of C6H6 on bare silicides and aluminides, changing the compound"], "definition": "The energy of the slab with one adsorbate, less those of the relaxed clean slab and the free adsorbate, so that a negative one means binding. It has no zero-point, thermal or spin–orbit term.", "method": "Plane-wave PAW DFT, with a dipole correction and Gaussian smearing of 0.2 eV, extrapolated to none. r²SCAN+rVV10 relaxed the slabs at a cutoff of 570 eV with a shifted 2×2 mesh, and their energies are single points with a Γ-centred 3×3 mesh. rev-vdW-DF2 and vdW-DF2 each relaxed the lowest structure and its references again, with no search of its own (so a looser form may be lower in it) and with the slab scaled to its own lattice, at 510 eV (570 for vdW-DF2). The free adsorbate is in a box, at Γ with 0.01 eV of smearing, relaxed from a conformer that the learned potential OrbMol chose. The DFT code's cutoffs are the middle of a smooth edge, and its single points have its search for lower electronic states. The slab's runs have no spin.", "slab": "The slab was cut from the bulk crystal, with 4 atomic layers. The lowest 2 are held at the bulk's places. Its cell has 32 Ni and 32 Al, and one adsorbate on one side, which is 1.08 per nm².", "search": "The learned potential PET-MAD with D3 and another learned potential proposed poses from 240 starts and 52 further moves. DFT took a few steps in 10 trials, and went on to relax 5. The search was for the whole molecule, and didn't look for its reactions, whose products may lie much lower. Starts were put in contact, so a barrier may lie between the gas and a structure here.", "known_errors": "Against 16 measured energies of NH₃ and small organic molecules on Cu, Ag, Au and Pt, r²SCAN+rVV10 failed our check. It missed them by 0.22 eV on average (31% of their mean), always binding too strongly, and changes between like cases by 0.22 eV (42%). The other methods' errors in the energies were 11% in rev-vdW-DF2, 34% in vdW-DF2 and 55% in RPBE (4 cases). Against the RPA on its own structures, on Cu, Ru, Mo and TiN, r²SCAN+rVV10 bound molecules more strongly by 0.42 eV on average (44%, in 38 cases), and atoms and radicals by 0.45 eV (12%, in 17). rev-vdW-DF2 did so by 21% and 13%. In 70 random cases, two searches that were at least as thorough as this one differed by over 0.05 eV in five (by up to 1.2 eV, or about 50%), and in a sixth only one of them found a minimum with the molecule whole. So a lower structure is missed in a few per cent or more. In 25 cases, 1.3 to 2 times the area moved the energy by 0.02 eV on average (1%), and 0.19 at most. On ten metallic faces two more held layers moved CO's and O's energies by 0.06 eV on average (2%), and by 0.13 at most.", "adsorption_energy_eV": {"r²SCAN+rVV10": -0.52, "rev-vdW-DF2": -0.47, "vdW-DF2": -0.39}, "agreement": "The 3 functionals agree on the sign. They span 0.13 eV, or 25% of r²SCAN+rVV10's value.", "log10_of_the_desorption_rate_per_s": {"about": "Only an estimate, which takes the binding energy for the barrier. Its prefactor of 1e16 per second is assumed, and could be off by two or three powers of ten. Each 0.1 eV of error in the energy is about another, and r²SCAN+rVV10 mostly binds too strongly, so the true rate is probably higher, and may lie outside the range. A reaction may come first.", "150 °C": {"r²SCAN+rVV10": 10, "range_over_the_functionals": [10, 11]}, "300 °C": {"r²SCAN+rVV10": 11, "range_over_the_functionals": [11, 13]}}, "in_r²SCAN+rVV10": {"geometry": {"about": "A bond here is a distance within 0.4 Å of the sum of two covalent radii, or 0.3 Å with H.", "binding": "No atom of it is within bonding distance of the surface, and it has no ordinary hydrogen bond.", "pair_that_comes_nearest_to_a_bond_ang": {"adsorbate C to surface Al": 3.38}, "height_of_its_lowest_C_over_the_outermost_Al_and_Ni_ang": 3.44, "largest_move_in_the_slab_but_for_H_ang": {"Ni": 0.01}, "shortest_distance_to_its_periodic_images_ang": 5.64}, "parts_of_the_energy_eV": {"straining_the_slab": 0.0, "straining_the_adsorbate": 0.0, "between_its_periodic_images_without_the_slab": 0.0, "joining_the_two_in_those_shapes": -0.52}, "rVV10's_term_within_the_whole_eV": -0.34, "bader_charges_e": {"net_on_the_adsorbate's_atoms": -0.01}, "dipole_of_the_free_adsorbate_debye": 0.0, "work_function_clean_and_covered_eV": [4.87, 4.46], "other_relaxed_structures": [{"binding": "4 of its C are each bonded to 1 Ni of the surface.", "closest_bonds": ["adsorbate C (which had bonds to 2 C and 1 H) to surface Ni, 2.11 Å", "adsorbate C (which had bonds to 2 C and 1 H) to surface Ni, 2.11 Å"], "energy_from_the_same_zero_eV": -0.27}], "structure": {"about": "In Å, from the slab's nearest atom, with z along the outward normal.", "cell_ang": [[11.43, 0.0, 0.0], [-5.715, 8.082, 0.0], [0.0, 0.0, 27.0]], "adsorbate": ["C -1.37 -1.21 3.34", "C -0.16 -0.51 3.34", "C -0.16 0.88 3.35", "C -1.37 1.57 3.36", "C -2.57 0.88 3.37", "C -2.57 -0.51 3.36", "H -1.37 -2.29 3.32", "H 0.77 -1.06 3.32", "H 0.77 1.42 3.33", "H -1.37 2.66 3.36", "H -3.51 1.42 3.37", "H -3.51 -1.06 3.36"], "nearest_atoms_of_the_slab": ["Al 0.00 0.00 0.00", "Al -2.87 0.00 0.00", "Ni -1.44 -2.01 -0.19", "Ni -1.44 2.02 -0.19", "Ni 1.42 2.02 -0.20", "Ni 1.42 -2.02 -0.20", "Ni -4.29 2.02 -0.20", "Ni -4.29 -2.02 -0.20", "Al 0.00 4.04 -0.01", "Al -2.87 4.04 -0.01"]}}, "as_the_other_functionals_relaxed_it": {"rev-vdW-DF2": {"lattice_longer_by_percent": 0.8, "distance_from_its_C_to_Al_ang": 3.41}, "vdW-DF2": {"lattice_longer_by_percent": 2.8, "distance_from_its_C_to_Al_ang": 3.73}}, "orbital_levels_from_the_vacuum_eV": {"about": "An empty level within 1.2 eV of the vacuum is left out.", "r²SCAN+rVV10": {"free_adsorbate": {"highest_filled": -6.51}}}, "runs_below": "They are those on the slab with its adsorbate, and any that ran out of memory. The references' had like inputs, and are left out with their warnings. The first steps were stopped after six on purpose, which the DFT code can call a failure.", "run_times": ["relaxations with a learned potential, and not DFT (76 atoms): 26 s on one shared H100.", "search for poses with the learned potential PET-MAD-S 1.6.0 and D3 (76 atoms): 976 s on 16 vCPUs (AMD EPYC).", "r²SCAN+rVV10 first steps from several poses in the DFT code, 3 runs (76 atoms): 313 to 697 s each on 8 vCPUs (AMD EPYC).", "r²SCAN+rVV10 relaxation, 5 runs (76 atoms): 49 to 476 s each on 8 vCPUs (AMD EPYC).", "r²SCAN+rVV10 single point, 3 runs (76 atoms): 249 to 410 s each on 8 vCPUs (AMD EPYC).", "rev-vdW-DF2 relaxation (76 atoms): 223 s on 8 vCPUs (AMD EPYC).", "rev-vdW-DF2 single point (76 atoms): 73 s on 8 vCPUs (AMD EPYC).", "vdW-DF2 relaxation (76 atoms): 222 s on 8 vCPUs (AMD EPYC).", "vdW-DF2 single point (76 atoms): 97 s on 8 vCPUs (AMD EPYC)."]}